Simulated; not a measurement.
{"formula": "Na8EuSn6", "space_group": "P2_1/m", "property": "Mössbauer parameters", "of": {"nucleus": "151Eu"}, "method": {"name": "r²SCAN", "program": "dft", "known_error": "In our tests its isomer shifts missed 26 measured ones by 1.3 mm/s on average, of a range of 14."}, "notes": ["The parameters are for atoms at rest. Velocities are for the γ ray of 21.54 keV. The coupling is eQVzz, for the ground level's tabulated quadrupole moment Q of +903 mb (Stone, IAEA, INDC(NDS)-0833, 2021).", "The isomer shift is against EuF₃, from the density at the nucleus by a straight line that is fitted to the measured shifts of 26 sites. It spreads the shifts of Eu(II) about half as widely again as they are measured. For Eu(III) it has held only in oxides and a fluoride. Beside Cl and Br, r²SCAN left that ion partly divalent, and its shift 4 mm/s too low. We haven't compared this nucleus's calculated couplings with measured ones.", "Spin–orbit coupling is left out, which can move the gradients at and beside Eu and Sn. In our tests it moved some heavy elements' by next to nothing, and Bi's in Bi₂Se₃ by over half.", "The gradients are those of the magnetic state, whose order, uneven filling of the orbitals or slight distortion can give a site a gradient or an asymmetry that the structure's symmetry forbids.", "In a metal, Eu that is really trivalent or of intermediate valence can come out too nearly divalent, with a shift that is several mm/s too low.", "The remaining notes are on the crystal's structure and ground state.", "r²SCAN puts Eu's filled 4f levels too high, which narrows the gap of a compound of divalent Eu or closes it, and its volume can be 5% too small.", "r²SCAN can choose the wrong magnetic order in a metal."], "caution": "The crystal's structure or ground state is in some doubt; see the notes after the results.", "structure": {"cell": {"a": 12.779, "b": 5.075, "c": 15.936, "beta": 114.36}, "sites": [["Na", "2e", 0.0911, 0.25, 0.2302], ["Na", "2e", 0.114, 0.25, 0.9849], ["Na", "2e", 0.213, 0.25, 0.6211], ["Na", "2e", 0.3948, 0.25, 0.4359], ["Na", "2e", 0.4168, 0.25, 0], ["Na", "2e", 0.6771, 0.25, 0.4411], ["Na", "2e", 0.7116, 0.25, 0.191], ["Na", "2e", 0.929, 0.25, 0.6231], ["Eu", "2e", 0.3676, 0.25, 0.2051], ["Sn", "2e", 0.4644, 0.25, 0.8221], ["Sn", "2e", 0.4806, 0.25, 0.6479], ["Sn", "2e", 0.6998, 0.25, 0.9652], ["Sn", "2e", 0.7183, 0.25, 0.6783], ["Sn", "2e", 0.849, 0.25, 0.8712], ["Sn", "2e", 0.9505, 0.25, 0.434]], "relaxed_in": "r²SCAN", "starting_structure": "a calculated one from the Open Quantum Materials Database"}, "values": {"sites": {"Eu": {"isomer_shift_mm_per_s": -10.9, "quadrupole_coupling_mm_per_s": -5.07, "Vzz_1e21_V_per_m2": -4.03, "asymmetry": 0.41, "Vzz_axis": "along b"}}}, "ground_state": {"method": "r²SCAN", "program": "dft", "energy_above_hull_meV_per_atom": 9, "magnetic_order": "antiferromagnetic"}, "notes_on_the_results": {"notes": ["No hyperfine field is given, since in our tests at Eu and Gd its contact part was 3 to 8 times the whole measured field.", "The remaining notes are on the crystal's structure and ground state.", "The crystal's relaxation moved far from the starting structure.", "Spin–orbit coupling takes the ground state's density of states at the Fermi level from 0.17 to 0.30 per eV per atom."]}, "run_times": {"this_property": ["r²SCAN single point with electric field gradients (60 atoms, 60 k-points, spin-polarised): 15 min on 32 vCPUs (AMD EPYC).", "r²SCAN single point with electric field gradients (60 atoms, 36 k-points, spin-polarised): 18 min on 16 vCPUs (AMD EPYC).", "Together these used 12 vCPU-hours."]}}